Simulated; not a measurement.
{"formula": "K4Br2ClF", "space_group": "Imma", "property": "relaxed structure and formation energy", "method": {"name": "r²SCAN+rVV10", "program": "dft"}, "notes": ["A learned potential took the relaxation's first steps, and DFT finished it. No distortion of lower symmetry was looked for, except any that an order of spins or orbitals brings, so the crystal may be unstable against one.", "The hull is built from a list of measured and predicted phases of these elements, in the same method. Most of those were relaxed by a learned potential and then loosely by DFT, which in a few left the potential's cell as it was.", "A label such as K1 counts that element's sites, in the structure's order.", "The formation energy is relative to bcc K, solid Br₂, Cl₂ molecules and F₂ molecules.", "Our list of phases has no other structure of this formula, so none was compared.", "The gap of a halide in r²SCAN+rVV10 is typically 25 to 35% too narrow, by our tests."], "values": {"formation_energy_eV_per_atom": -2.243, "energy_above_hull_meV_per_atom": 60, "cohesive_energy_eV_per_atom": 3.35, "band_gap_eV": 4.74, "gap_is_direct": true, "least_direct_gap_eV": 4.74, "density_g_per_cm3": 2.62, "volume_Å3_per_atom": 29.37, "magnetic_order": "none", "dimensions_of_bonding": 3, "is_polar": false, "nearest_neighbours_Å": {"K–F": 2.82, "K–Cl": 3.04, "K–Br": 3.14}, "neighbours": {"K1": "2 F at 2.91 Å, 1 Cl at 3.04 Å and 3 Br (1 at 3.14 and 2 at 3.28 Å) [KF₂ClBr₃ octahedron, angles 83 to 97°]", "K2": "1 F at 2.82 Å, 2 Cl at 3.05 Å and 3 Br (2 at 3.15 and 1 at 3.34 Å) [KFCl₂Br₃ octahedron, angles 84 to 96°]", "Br1": "6 K (2 at 3.14 and 4 at 3.15 Å)", "Br2": "6 K (4 at 3.28 and 2 at 3.34 Å)", "Cl": "6 K (2 at 3.04 and 4 at 3.05 Å)", "F": "6 K (2 at 2.82 and 4 at 2.91 Å)"}, "shortest_distances_of_other_pairs_Å": {"K–K": 3.84}, "lowest_mixture_of_other_formulas": [{"formula": "KBr", "space_group": "Fm-3m", "share_of_atoms": 0.5, "formation_energy_eV_per_atom": -1.979, "structure_is_from": "the Materials Project"}, {"formula": "KCl", "space_group": "Fm-3m", "share_of_atoms": 0.25, "formation_energy_eV_per_atom": -2.288, "structure_is_from": "the Materials Project"}, {"formula": "KF", "space_group": "Fm-3m", "share_of_atoms": 0.25, "formation_energy_eV_per_atom": -2.967, "structure_is_from": "the Materials Project"}], "energy_above_that_mixture_meV_per_atom": 60}, "structure": {"cell": {"a": 8.723, "b": 8.748, "c": 12.318}, "sites": [["K", "8h", 0, 0.0307, 0.7461], ["K", "8i", 0.2418, 0.25, 0.5214], ["Br", "4a", 0, 0, 0], ["Br", "4c", 0.25, 0.25, 0.25], ["Cl", "4b", 0, 0, 0.5], ["F", "4d", 0.25, 0.25, 0.75]], "relaxed_in": "r²SCAN+rVV10", "before_relaxation": {"source": "a calculated one from the Alexandria database", "space_group": "Imma", "cell": {"a": 8.898, "b": 9.022, "c": 12.63}, "sites": [["K", "8h", 0, 0.0279, 0.7464], ["K", "8i", 0.2425, 0.25, 0.5184], ["Br", "4a", 0, 0, 0], ["Br", "4c", 0.25, 0.25, 0.25], ["Cl", "4b", 0, 0, 0.5], ["F", "4d", 0.25, 0.25, 0.75]]}}, "notes_on_the_results": {"notes": ["No moments survive from a start with parallel spins.", "The band gap is direct, at Γ."], "on_the_method": {"known_error": "On compounds with a large volume per atom in our tests, it missed measured formation enthalpies by 0.06 eV per atom and volumes by 1.7% on average. Its competing phases and elements may have used any of our builds. Put on one zero, their energies agreed within 0.13 meV per atom in nine of ten, but about one magnetic run in fifty ended in another state."}}, "run_times": {"relaxation_and_ground_state": ["The learned potential PET-MAD, first guess at the structure, which DFT may not use (16 atoms): 13 s on 4 vCPUs (AMD EPYC).", "r²SCAN+rVV10 single point (16 atoms, 3×3×3 k-mesh, spin-polarised): 24 s on 4 vCPUs (Intel Xeon).", "r²SCAN+rVV10 single point (16 atoms, 108 k-points): 7 s on 16 vCPUs (Intel Xeon).", "r²SCAN+rVV10 relaxation (16 atoms, 3×3×3 k-mesh, 5 steps): 11 s on 16 vCPUs (Intel Xeon).", "r²SCAN+rVV10 single point with band energies (16 atoms, 3×3×3 k-mesh, bands at 55 k-points): 15 s on 16 vCPUs (Intel Xeon).", "r²SCAN+rVV10 single point with band energies (16 atoms, 3×3×3 k-mesh, bands at 4 k-points): 12 s on 4 vCPUs (Intel Xeon).", "Together these used 12 vCPU-minutes."]}}